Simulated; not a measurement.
{"formula": "Ba2GdPaO6", "space_group": "Fm-3m", "property": "Mössbauer parameters", "of": {"nucleus": "155Gd"}, "method": {"name": "r²SCAN", "program": "dft", "known_error": "In our tests its isomer shifts missed 17 measured ones by 0.02 mm/s on average, of a range of 0.7."}, "notes": ["The parameters are for atoms at rest. Velocities are for the γ ray of 86.5 keV.", "The isomer shift is against a source in SmPd₃, from the density at the nucleus by a straight line that is fitted to the measured shifts of 17 sites. Thirteen of those sites are in closely related silicides, and none is in an oxide.", "The values leave out spin–orbit coupling.", "The remaining notes are on the crystal's structure and ground state.", "Few compounds of Pa have been made, so a missing competing phase is likelier than usual.", "The gap in r²SCAN is typically 20 to 30% too narrow, by our tests.", "With spin–orbit coupling a gap in r²SCAN is usually too narrow, so it needn't be nearer the real one than the gap without.", "r²SCAN can choose the wrong magnetic order, or give one to a crystal that really has none."], "caution": "The crystal's structure or ground state is in some doubt; see the notes after the results.", "structure": {"cell": {"a": 8.862}, "sites": [["Ba", "8c", 0.25, 0.25, 0.25], ["Gd", "4a", 0, 0, 0], ["Pa", "4b", 0.5, 0.5, 0.5], ["O", "24e", 0.2556, 0, 0]], "relaxed_in": "r²SCAN", "starting_structure": "a calculated one from the Materials Project"}, "values": {"sites": {"Gd": {"isomer_shift_mm_per_s": 0.42, "quadrupole_coupling_mm_per_s": 0}}}, "ground_state": {"method": "r²SCAN", "program": "dft", "energy_above_hull_meV_per_atom": 44, "magnetic_order": "ferromagnetic", "kind_of_order_is_decided_in_this_method": false}, "notes_on_the_results": {"notes": ["No hyperfine field is given, since in our tests at Eu and Gd its contact part was 3 to 8 times the whole measured field.", "The remaining notes are on the crystal's structure and ground state.", "The crystal lies 44 meV per atom above another structure of this formula, one built by analogy with a form of Ba₂NdTaO₆, in space group C2/m.", "The magnetic order is undecided, since the lowest states are too close to rank with confidence.", "The gap depends on the order: in r²SCAN and on the same k-points, another state, with opposed spins and no net moment, has a gap that is 0.06 eV wider."]}, "run_times": {"this_property": ["r²SCAN single point with electric field gradients (10 atoms, 6×6×6 k-mesh, spin-polarised): 54 s on 4 vCPUs (Intel Xeon)."]}}